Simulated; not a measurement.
{"material": "amorphous SiO₂/largely crystalline HfO₂ with an oxide layer of 75% Al and 25% Ge", "family": "dipole layers between amorphous silica and largely crystalline hafnia", "design": {"dopant": "Ge", "codopant": "Al", "share": 75}, "added_cations_1e14_per_cm2": {"Al": 5.44, "Ge": 1.81}, "method": "Learned potentials made this structure. NEP89 quenched the two films, and PET-MAD relaxed them, and then, with every mass set to 25 u, melted the middle of the stack at 5000 K, held it at 3200 K for 4.5 ps, cooled it to 1400 K in 9 ps and then to 100 K, and relaxed it. r²SCAN at 500 eV (PAW, Γ point, dipole correction) then relaxed it for up to 12 steps, towards 0.12 eV/Å. Atoms tagged 0 stayed where the potentials put them, and those tagged 2 moved as one body. The undoped stacks' and crystalline oxides' values were calculated beforehand in the DFT code, with the same PAW files. A threshold shift is the vacuum step of a blank, which is the same stack with a layer of HfO₂, less this stack's.", "check_against_measurements": "This method missed its check: for six elements, differences between mean shifts were 0.32 V off, where 0.25 was allowed and predicting no change gives 0.44. That supports a large change's direction, and not its size. The other quantities are unchecked. Measured with Al alone, in other stacks: +40 mV for each 10¹⁴/cm² (Suarez-Segovia et al., IEEE Electron Device Letters), and +0.12 V for 0.56 nm of its oxide (Zheng et al., IEEE Transactions on Electron Devices, 2022). No measured shift was compared for Ge.", "limits": "There is no silicon channel, gate metal or fixed charge, and the layer was put at the interface by hand. The potentials have no explicit long-range electrostatics. PET-MAD's energies favour large dipoles more than r²SCAN's do, so it probably exaggerates differences between layers. The slab's free faces can set its gap. The melt's height is fixed by an assumed volume for each oxide, which the added thickness mostly repeats.", "note": "This is one small glass. Its step scatters from glass to glass by 0.6 to 1.2 V, depending on the layer, so only the mean of many is a prediction. A state's shares are as the DFT code divides it among the atoms, and another division would give other shares.", "zero_of_the_shifts": "The blank only adds HfO₂ to HfO₂, which should shift nothing, yet its vacuum step lies 0.26 ± 0.05 V from that of the stack with no layer, for an unknown cause. So the zero of these shifts is unsure by about that much, and those from the blank were mostly more negative than the measured ones.", "threshold_shift_of_all_cells_V": {"mean": 0.224, "standard_error": 0.083, "cells": 125, "mean_from_the_stack_with_no_layer": 0.476}, "r2SCAN": {"vacuum_step_hafnia_less_silica_eV": -1.616, "slab_gap_eV": 4.054, "highest_filled_state_shares": {"Si": 0.02, "O": 0.95, "Hf": 0.01, "Al": 0.02, "Ge": 0.0}, "lowest_empty_state_shares": {"Si": 0.0, "O": 0.39, "Hf": 0.61, "Al": 0.0, "Ge": 0.0}, "threshold_shift_V": 0.22, "largest_force_left_eV_per_angstrom": 0.115, "dopants": {"Al": {"effective_coordination_number": 4.38, "oxygen_bond_angstrom": 1.807, "share_of_its_oxygens_on_Si": 0.29, "share_of_its_oxygens_on_Hf": 0.62}, "Ge": {"effective_coordination_number": 3.96, "oxygen_bond_angstrom": 1.743, "share_of_its_oxygens_on_Si": 0.75, "share_of_its_oxygens_on_Hf": 0.12}}, "Si_O_Si_bridges": 42, "oxygens_on_one_Si": 12, "O_O_bonds": 0}, "structure_from_the_learned_potentials": {"cell_angstrom": [10.5, 10.5, 29.0], "elements": "Si O O Si O O O O O O O O O O Si O O O O Si O Si O Si O O O Si O O Si O Si Si O O O O O Si O O Si Si Si Si Si O O O O O O Si Si O O O Si Si Si Si O O O O O O Si Si O O O O Hf O O Hf Hf O O Hf O O O O O Hf Hf O O Hf Hf O O Hf O O O O O Hf O O O Hf Hf Hf O O Hf O O O Hf O O O O O O O O Hf O Hf Hf Hf Hf O O O O O O O O Hf Hf Hf Hf O O O Al Al O Ge O Al O O Al Ge O O O O O Al O O Al O O", "tags": "100111110011010010000000101011011001100100010100000110010011110011111001221221222221111112221121211121212221121212221122112211212111221212221111111111111111111111111", "positions_angstrom": [[5.535, 5.15, 10.104], [6.033, 1.217, 6.528], [3.886, 8.082, 8.843], [3.518, 4.389, 12.069], [0.388, 1.354, 11.948], [2.053, 4.962, 11.696], [0.033, 0.557, 9.54], [6.889, 4.379, 10.556], [4.447, 2.524, 8.254], [1.002, 2.716, 5.491], [3.6, 3.044, 12.929], [9.826, 1.912, 14.334], [8.086, 0.843, 8.213], [1.561, 7.746, 10.026], [3.244, 1.565, 8.784], [6.092, 9.52, 8.06], [0.233, 3.734, 12.919], [9.304, 9.105, 8.262], [6.905, 5.936, 6.256], [1.547, 9.244, 6.094], [5.449, 5.414, 8.506], [9.769, 4.477, 8.723], [0.288, 3.91, 7.623], [2.596, 6.413, 6.217], [4.656, 0.887, 14.312], [10.462, 9.365, 5.815], [8.306, 10.053, 10.554], [6.982, 0.121, 7.23], [2.125, 4.514, 15.266], [4.291, 4.248, 10.646], [2.14, 1.703, 6.105], [8.566, 2.708, 11.911], [4.712, 6.982, 12.266], [4.805, 9.402, 9.031], [7.857, 9.764, 6.161], [8.783, 3.235, 9.282], [0.909, 8.368, 12.575], [8.753, 5.523, 8.033], [1.642, 5.239, 5.619], [1.198, 0.825, 10.656], [5.622, 3.816, 6.355], [9.032, 7.354, 6.198], [8.516, 5.862, 6.469], [0.045, 7.264, 13.386], [4.952, 2.414, 6.703], [9.88, 2.314, 12.744], [9.152, 8.893, 6.627], [4.192, 6.049, 6.198], [2.104, 0.169, 5.553], [2.278, 7.878, 5.512], [9.487, 4.816, 5.608], [2.405, 1.835, 10.162], [10.105, 6.18, 12.228], [5.515, 5.344, 6.87], [2.284, 7.912, 8.595], [5.396, 9.653, 10.527], [2.138, 6.531, 7.772], [2.01, 1.713, 7.742], [9.08, 10.429, 9.172], [2.008, 8.473, 11.43], [0.46, 4.942, 11.695], [7.736, 3.005, 10.508], [3.814, 0.082, 8.621], [1.738, 9.137, 7.698], [0.024, 4.795, 10.136], [0.931, 6.476, 14.439], [5.462, 6.574, 10.872], [2.076, 10.037, 11.043], [6.14, 0.232, 14.368], [0.465, 4.179, 6.033], [3.65, 2.209, 5.756], [7.135, 7.044, 15.874], [7.309, 10.218, 23.443], [2.061, 3.207, 23.46], [7.458, 8.606, 19.415], [2.061, 10.212, 23.448], [4.504, 6.704, 23.509], [2.357, 8.453, 19.36], [5.933, 3.207, 21.969], [9.748, 3.211, 23.506], [7.308, 3.214, 23.436], [0.688, 10.212, 21.976], [9.75, 6.714, 23.5], [8.676, 3.127, 19.568], [9.022, 8.072, 18.322], [0.972, 10.2, 19.867], [0.949, 3.325, 19.751], [4.85, 3.115, 17.979], [7.436, 4.834, 19.393], [2.061, 6.714, 23.459], [4.504, 3.202, 23.504], [0.69, 3.213, 21.985], [2.355, 4.999, 19.332], [6.132, 3.144, 19.782], [10.073, 4.962, 21.691], [4.829, 10.218, 18.167], [2.097, 8.46, 21.497], [0.957, 8.497, 17.926], [6.163, 10.264, 19.822], [3.459, 3.224, 19.474], [7.345, 8.461, 21.492], [8.754, 8.041, 15.927], [10.072, 8.463, 21.685], [10.032, 6.686, 16.515], [2.1, 4.964, 21.504], [8.603, 8.462, 23.074], [3.353, 1.454, 23.082], [7.517, 1.527, 19.236], [6.469, 6.718, 19.756], [7.347, 4.97, 21.488], [2.272, 1.469, 19.332], [4.504, 10.204, 23.507], [9.185, 5.322, 18.607], [9.75, 10.212, 23.5], [8.6, 1.462, 23.071], [7.344, 1.463, 21.485], [3.467, 10.231, 19.65], [6.173, 8.54, 17.929], [10.072, 1.465, 21.687], [4.817, 1.455, 21.685], [3.73, 8.502, 17.798], [4.198, 5.571, 12.957], [4.822, 4.958, 21.694], [3.353, 8.454, 23.082], [6.137, 4.877, 17.879], [4.972, 6.754, 17.979], [8.6, 4.962, 23.074], [10.268, 10.127, 18.139], [5.934, 10.208, 21.974], [8.685, 10.364, 19.37], [6.101, 1.428, 17.81], [0.749, 1.454, 17.969], [2.097, 1.467, 21.497], [4.82, 8.456, 21.691], [1.083, 5.256, 17.776], [7.31, 6.713, 23.453], [3.665, 4.952, 17.625], [0.691, 6.713, 21.982], [5.939, 6.708, 21.979], [3.356, 4.955, 23.087], [10.127, 3.398, 18.102], [3.575, 6.672, 19.519], [0.918, 6.734, 19.839], [4.517, 3.383, 15.723], [0.907, 3.144, 14.828], [5.75, 7.668, 15.032], [6.666, 10.467, 12.838], [6.738, 0.111, 11.132], [7.219, 1.206, 15.032], [8.771, 1.216, 15.724], [8.781, 1.945, 17.369], [4.546, 6.584, 15.882], [10.348, 6.734, 18.298], [3.705, 2.291, 14.526], [3.611, 1.381, 17.738], [3.428, 7.911, 11.915], [9.306, 10.068, 16.281], [2.069, 1.863, 14.87], [9.277, 7.993, 14.052], [3.709, 5.002, 15.806], [5.958, 9.414, 15.3], [10.343, 3.872, 16.045], [0.715, 5.51, 15.91], [6.673, 1.759, 10.471], [5.672, 7.632, 13.323]]}, "structure_after_r2SCAN": {"cell_angstrom": [10.5, 10.5, 29.0], "elements": "Si O O Si O O O O O O O O O O Si O O O O Si O Si O Si O O O Si O O Si O Si Si O O O O O Si O O Si Si Si Si Si O O O O O O Si Si O O O Si Si Si Si O O O O O O Si Si O O O O Hf O O Hf Hf O O Hf O O O O O Hf Hf O O Hf Hf O O Hf O O O O O Hf O O O Hf Hf Hf O O Hf O O O Hf O O O O O O O O Hf O Hf Hf Hf Hf O O O O O O O O Hf Hf Hf Hf O O O Al Al O Ge O Al O O Al Ge O O O O O Al O O Al O O", "tags": "100111110011010010000000101011011001100100010100000110010011110011111001221221222221111112221121211121212221121212221122112211212111221212221111111111111111111111111", "positions_angstrom": [[5.521, 5.259, 10.102], [6.033, 1.217, 6.528], [3.886, 8.082, 8.843], [3.437, 4.683, 12.031], [0.41, 1.552, 11.903], [2.019, 5.368, 11.658], [0.013, 0.616, 9.541], [6.86, 4.474, 10.569], [4.447, 2.524, 8.254], [1.002, 2.716, 5.491], [3.393, 3.327, 12.857], [9.84, 2.264, 14.253], [8.086, 0.843, 8.213], [1.533, 7.824, 10.011], [3.244, 1.565, 8.784], [6.092, 9.52, 8.06], [0.23, 3.99, 12.789], [9.304, 9.105, 8.262], [6.905, 5.936, 6.256], [1.547, 9.244, 6.094], [5.449, 5.414, 8.506], [9.769, 4.477, 8.723], [0.288, 3.91, 7.623], [2.596, 6.413, 6.217], [4.587, 1.276, 14.243], [10.462, 9.365, 5.815], [8.284, 10.106, 10.543], [6.982, 0.121, 7.23], [2.062, 4.946, 15.071], [4.228, 4.443, 10.642], [2.14, 1.703, 6.105], [8.535, 2.822, 11.867], [4.709, 7.207, 12.176], [4.805, 9.402, 9.031], [7.857, 9.764, 6.161], [8.774, 3.269, 9.275], [0.75, 8.687, 12.381], [8.753, 5.523, 8.033], [1.642, 5.239, 5.619], [1.194, 0.961, 10.617], [5.622, 3.816, 6.355], [9.032, 7.354, 6.198], [8.516, 5.862, 6.469], [-0.117, 7.589, 13.184], [4.952, 2.414, 6.703], [9.899, 2.546, 12.648], [9.152, 8.893, 6.627], [4.192, 6.049, 6.198], [2.104, 0.169, 5.553], [2.278, 7.878, 5.512], [9.487, 4.816, 5.608], [2.405, 1.96, 10.128], [9.996, 6.432, 12.074], [5.515, 5.344, 6.87], [2.284, 7.912, 8.595], [5.396, 9.696, 10.52], [2.138, 6.531, 7.772], [2.01, 1.713, 7.742], [9.085, 10.441, 9.163], [1.967, 8.644, 11.358], [0.43, 5.215, 11.614], [7.696, 3.095, 10.475], [3.814, 0.082, 8.621], [1.738, 9.137, 7.698], [0.029, 4.884, 10.091], [0.852, 6.879, 14.212], [5.456, 6.718, 10.81], [2.117, 10.188, 10.948], [6.089, 0.658, 14.224], [0.465, 4.179, 6.033], [3.65, 2.209, 5.756], [7.045, 7.469, 15.784], [7.294, 10.802, 23.166], [2.046, 3.791, 23.184], [7.419, 9.186, 19.151], [2.046, 10.796, 23.172], [4.489, 7.288, 23.233], [2.329, 9.016, 19.075], [5.918, 3.791, 21.692], [9.733, 3.795, 23.23], [7.293, 3.798, 23.16], [0.673, 10.796, 21.7], [9.735, 7.298, 23.224], [8.628, 3.697, 19.317], [8.988, 8.612, 18.086], [0.941, 10.762, 19.589], [0.917, 3.896, 19.488], [4.816, 3.684, 17.737], [7.397, 5.412, 19.124], [2.046, 7.298, 23.182], [4.489, 3.786, 23.228], [0.675, 3.797, 21.709], [2.328, 5.563, 19.061], [6.103, 3.718, 19.515], [10.058, 5.546, 21.414], [4.784, 10.786, 17.903], [2.082, 9.044, 21.22], [0.918, 9.045, 17.653], [6.127, 10.847, 19.557], [3.425, 3.792, 19.226], [7.33, 9.045, 21.215], [8.646, 8.517, 15.728], [10.056, 9.047, 21.408], [9.982, 7.212, 16.265], [2.085, 5.548, 21.227], [8.588, 9.046, 22.797], [3.338, 2.038, 22.805], [7.473, 2.087, 18.97], [6.433, 7.29, 19.483], [7.332, 5.554, 21.211], [2.236, 2.042, 19.056], [4.489, 10.788, 23.23], [9.152, 5.89, 18.369], [9.735, 10.796, 23.223], [8.585, 2.046, 22.794], [7.329, 2.047, 21.208], [3.427, 10.8, 19.382], [6.132, 9.124, 17.685], [10.057, 2.049, 21.41], [4.802, 2.039, 21.408], [3.69, 9.069, 17.524], [4.208, 5.812, 12.938], [4.807, 5.542, 21.417], [3.338, 9.038, 22.806], [6.084, 5.433, 17.622], [4.944, 7.31, 17.703], [8.585, 5.546, 22.797], [10.23, 10.67, 17.884], [5.919, 10.792, 21.698], [8.644, 10.92, 19.103], [6.052, 1.99, 17.547], [0.693, 2.017, 17.72], [2.082, 2.051, 21.22], [4.805, 9.04, 21.415], [1.032, 5.799, 17.523], [7.295, 7.297, 23.176], [3.612, 5.501, 17.359], [0.676, 7.297, 21.705], [5.924, 7.292, 21.702], [3.341, 5.539, 22.81], [10.068, 3.94, 17.881], [3.549, 7.236, 19.243], [0.892, 7.306, 19.564], [4.479, 3.876, 15.515], [0.864, 3.555, 14.708], [5.733, 8.094, 14.828], [6.606, 10.776, 12.737], [6.72, 0.219, 11.041], [7.153, 1.681, 14.826], [8.69, 1.682, 15.546], [8.718, 2.454, 17.156], [4.457, 7.098, 15.622], [10.32, 7.291, 18.037], [3.622, 2.673, 14.474], [3.56, 1.952, 17.478], [3.369, 8.076, 11.889], [9.217, 10.541, 16.061], [2.004, 2.264, 14.89], [9.105, 8.312, 13.838], [3.658, 5.498, 15.528], [5.972, 9.821, 15.125], [10.25, 4.376, 15.821], [0.648, 5.98, 15.693], [6.646, 1.854, 10.373], [5.709, 7.944, 13.133]]}, "run_times": ["melt and quench of 2 cells with the learned potential PET-MAD, 64 runs (165 atoms): 2,256 to 6,742 s each on 4 vCPUs (AMD EPYC, Intel Xeon).", "r²SCAN relaxation, 128 runs (165 atoms): 96 to 715 s each on 16 vCPUs (AMD EPYC, Intel Xeon).", "HSE06 single point, 4 runs (165 atoms): 383 to 537 s each on 16 vCPUs (AMD EPYC)."]}